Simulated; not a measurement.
{"material": "VNi₂ on AlGaN₂(10-10)", "family": "contacts to nitride semiconductors", "design": {"semiconductor": "AlGaN2", "face": "(10-10)", "contact": "VNi2"}, "name": "VNi₂ on AlGaN₂(10-10)", "semiconductor": "AlGaN2", "semiconductor_face": "(10-10)", "contact": "VNi2", "contact_structure": "relaxed from COD 1523674", "contact_space_group": "Immm", "spin": "none, so any magnetic order is left out", "terminating_element": null, "segregated_element": null, "method": "Periodic cells of alternating semiconductor and contact, each with two interfaces and its own orientation of the contact, which takes the strain. The learned potential PET-MAD chose each cell's endings and arrangement. Our DFT code then relaxed all but the semiconductor's middle in r²SCAN (PAW, 480 eV). A barrier joins r²SCAN's Fermi level to the bulk's HSE06 band edges through the electrostatic potential in that middle, with spin–orbit coupling in the valence edge. It is the named face's, and the interface energy is the mean of that face's and the opposite one's. The interface energy is against the bulk semiconductor and the strained contact, whose strain energy is the learned potential's, at the chemical potentials given, which are in the middle of any range that is left free, and against the pure element for any added atoms. That with no reservoir has each cell at the potentials that favour it least, of those that the two crystals allow with the difference between the two mixed elements held as given. A relaxation has settled once its forces are under 0.12 eV/Å and the next step promises under 0.03 eV, or once they are under 0.35 eV/Å and two steps have gained under 0.03 eV.", "check_against_measurements": {"summary": "This method failed its comparison with measurements on such contacts. Against published electron barriers of 13 contacts on GaN and AlN, it was 1.16 eV off (root mean square), though studies of n-type and p-type layers differ by more than that among themselves. Within one study, the difference between two contacts was 1.00 eV off, which is worse than the 0.42 eV of predicting none. AlGaN₂, BN, most compounds and interface energies are unchecked. That comparison came before the search was made to favour stoichiometric faces, and a rerun of most of its cases was still worse than predicting none. The calculated gaps of GaN and AlN are 3.15 and 5.61 eV, against a measured 3.43 (Liu et al., MRS Proceedings) and 6.02 (Physical Review B 82, 075208, 2010). So these values are this method's, and aren't known to be a real contact's.", "properties": {}}, "notes": ["this face is nonpolar, but the ordered crystal's two sides differ, so the barrier is one side's, and is rough, as the potential's slope in the semiconductor's middle is followed in a straight line to the face", "every interface is clean and at 0 K; the search lets the outer 3 to 4 Å of each crystal mix, which for a reactive metal can take up most or all of the contact, as that may be only 11 Å thick", "the search is short and can miss the lowest arrangement, and the barriers have no image lowering or band bending", "the k-mesh is shifted to leave out the zone's centre, so states at a band's very edge aren't sampled; a negative barrier means that the Fermi level lies in the band, and its size is rough", "VASP supplied the band edges' small steps from the k-mesh to the true extrema, and the spin–orbit shift", "the two mixed elements' chemical potentials differ as the energies of formation of AlN and GaN do, or as nearly as the contact allows", "in choosing the cells, any more or less N than a stoichiometric face has was priced at whichever end of the semiconductor's range of chemical potentials favours it least", "AlGaN₂ is an ordered crystal, which stands for the alloy with equal parts"], "electron_barrier_eV": 1.66, "hole_barrier_eV": 2.52, "hse06_band_gap_eV": 4.18, "interface_energy_J_per_m2": 2.11, "interface_energy_with_no_reservoir_J_per_m2": 2.29, "values_are": "means over the cells", "cells_without_a_result": 0, "barrier_standard_error_eV": 0.16, "barrier_standard_error_is": "from the 0.27 eV by which such a contact's cells usually scatter", "chemical_potentials_against_the_elements_eV": {"Al": -2.6, "Ga": -0.65, "N": -0.65, "V": -0.34, "Ni": -0.17}, "cells": [{"contact_face": "(013)", "contact_strains_percent": [1.9, -3.3], "area_angstrom2": 64.1, "formula": "Al36Ga39N76Ni56V30", "electron_barrier_eV": 1.53, "hole_barrier_eV": 2.65, "interface_energy_J_per_m2": 2.11, "rough_electron_barrier_at_the_opposite_face_eV": 1.5, "k_mesh": [6, 2, 1], "largest_force_eV_per_angstrom": 0.068, "relaxation_settled": true, "thickest_mixed_layer_angstrom": 0.1, "contact_atoms": 86, "contact_atoms_over_3.6_angstrom_from_the_semiconductors": 60, "structure_from_the_learned_potential": {"lattice_angstrom": [[0.0, 5.098, 0.0], [-12.582, 0.0, 0.0], [-2.948, -0.213, 41.094]], "species": ["Ni", "V", "Ni", "V", "Ni", "Ni", "Ni", "Ni", "V", "Ni", "V", "Ni", "Ni", "Ni", "V", "V", "Ni", "Ni", "Ni", "Ni", "Ni", "Ni", "V", "V", "V", "Ga", "Ga", "N", "Ga", "Ga", "N", "N", "N", "N", "N", "Al", "Al", "N", "N", "Al", "Al", "N", "Ga", "Ga", "Ga", "Ga", "N", "N", "N", "N", "Al", "N", "N", "N", "Al", "Al", "Al", "N", "N", "N", "N", "Ga", "Ga", "Ga", "Ga", "Al", "N", "Al", "N", "Al", "N", "Al", "N", "Ga", "N", "Ga", "N", "Ga", "N", "Ga", "N", "Al", "N", "Al", "N", "Al", "N", "Al", "N", "Ga", "N", "Ga", "N", "Ga", "N", "Ga", "N", "Al", "N", "Al", "N", "Al", "N", "Al", "N", "Ga", "N", "Ga", "N", "Ga", "N", "Ga", "N", "Al", "N", "Al", "N", "Al", "N", "Al", "N", "Ga", "N", "Ga", "N", "Ga", "N", "Ga", "N", "Al", "N", "Al", "N", "Al", "N", "Al", "N", "Ga", "N", "Ga", "N", "Ga", "N", "Ga", "N", "Al", "Al", "Al", "Al", "N", "N", "N", "N", "N", "Ga", "Ga", "Ga", "N", "Ga", "N", "N", "Al", "N", "N", "N", "Al", "Al", "Al", "N", "N", "N", "N", "Ga", "V", "Ga", "Ga", "N", "V", "Ni", "V", "V", "Ni", "Ni", "Ni", "Ni", "Ni", "Ni", "Ni", "V", "Ni", "Ni", "V", "V", "Ni", "Ni", "Ni", "V", "Ni", "V", "Ni", "Ni", "Ni", "Ni", "Ni", "Ni", "V", "V", "V", "V", "Ni", "Ni", "Ni", "Ni", "Ni", "Ni", "Ni", "Ni", "V", "V", "V", "V", "Ni", "Ni", "Ni", "Ni", "Ni", "Ni", "Ni", "Ni", "V", "V", "V", "V", "Ni", "Ni", "Ni", "Ni"], "cartesian_positions_angstrom": [[-9.549, 3.471, -17.473], [-7.421, 2.303, -17.489], [-5.263, 0.988, -17.425], [-7.424, 4.831, -17.492], [-5.331, 3.567, -17.417], [-11.623, 2.195, -17.3], [-9.519, 0.985, -17.433], [-3.186, 2.234, -17.297], [-1.164, 0.892, -17.269], [-3.224, 4.778, -17.264], [-1.097, 3.495, -17.246], [-11.597, 4.818, -17.175], [-6.744, 1.064, -15.581], [-8.986, 4.718, -15.539], [-4.724, 2.449, -15.475], [-10.974, 3.363, -15.381], [-0.556, 2.16, -15.342], [-8.819, 2.219, -15.406], [-6.789, 3.665, -15.338], [-2.601, 3.565, -15.26], [-2.687, 0.944, -15.12], [-0.396, 4.748, -14.921], [-10.888, 0.807, -14.252], [-4.832, 0.108, -14.173], [-7.956, 0.475, -13.723], [-3.28, 2.548, -13.26], [-12.416, 2.778, -13.244], [-12.39, 0.628, -13.228], [-6.202, 2.612, -13.258], [-9.523, 2.89, -13.24], [-3.354, 0.525, -13.195], [-6.275, 0.556, -12.957], [-9.552, 0.759, -12.892], [-3.149, 3.166, -11.437], [0.003, 3.248, -11.413], [-12.577, 5.148, -11.404], [-3.148, 5.066, -11.396], [-6.279, 3.173, -11.376], [-9.432, 3.272, -11.345], [-6.27, 5.054, -11.197], [-9.472, 5.144, -11.172], [-1.578, 0.572, -10.513], [-1.573, 2.532, -10.503], [-7.858, 2.54, -10.444], [-11.021, 2.568, -10.442], [-4.702, 2.5, -10.446], [-4.678, 0.544, -10.407], [-11.064, 0.614, -10.389], [-7.857, 0.581, -10.367], [-1.573, 3.203, -8.69], [-1.572, 5.102, -8.654], [-4.712, 3.192, -8.647], [-11.014, 3.223, -8.637], [-7.861, 3.206, -8.633], [-4.695, 5.086, -8.589], [-11.036, 5.115, -8.581], [-7.862, 5.098, -8.557], [-3.126, 0.575, -7.723], [-0.026, 0.587, -7.716], [-9.449, 0.584, -7.704], [-6.276, 0.572, -7.704], [-0.013, 2.55, -7.725], [-3.132, 2.539, -7.727], [-9.441, 2.548, -7.713], [-6.284, 2.536, -7.713], [-6.287, 0.005, -5.882], [-6.29, 3.21, -5.91], [-3.139, 0.008, -5.895], [-3.143, 3.209, -5.919], [-12.588, 0.01, -5.892], [-12.584, 3.213, -5.916], [-9.439, 0.008, -5.882], [-9.437, 3.213, -5.908], [-7.864, 2.55, -4.994], [-7.864, 0.584, -4.994], [-4.718, 2.55, -4.994], [-4.718, 0.584, -4.994], [-1.573, 2.55, -4.994], [-1.573, 0.584, -4.994], [-11.009, 2.55, -4.994], [-11.009, 0.584, -4.994], [-4.718, 0.012, -3.178], [-4.718, 3.217, -3.178], [-1.573, 0.012, -3.178], [-1.573, 3.217, -3.178], [-11.009, 0.012, -3.178], [-11.009, 3.217, -3.178], [-7.864, 0.012, -3.178], [-7.864, 3.217, -3.178], [-6.291, 2.55, -2.27], [-6.291, 0.584, -2.27], [-3.145, 2.55, -2.27], [-3.145, 0.584, -2.27], [-12.582, 2.55, -2.27], [-12.582, 0.584, -2.27], [-9.436, 2.55, -2.27], [-9.436, 0.584, -2.27], [-3.145, 0.012, -0.454], [-3.145, 3.217, -0.454], [-12.582, 0.012, -0.454], [-12.582, 3.217, -0.454], [-9.436, 0.012, -0.454], [-9.436, 3.217, -0.454], [-6.291, 0.012, -0.454], [-6.291, 3.217, -0.454], [-4.718, 2.55, 0.454], [-4.718, 0.584, 0.454], [-1.573, 2.55, 0.454], [-1.573, 0.584, 0.454], [-11.009, 2.55, 0.454], [-11.009, 0.584, 0.454], [-7.864, 2.55, 0.454], [-7.864, 0.584, 0.454], [-1.573, 0.012, 2.27], [-1.573, 3.217, 2.27], [-11.009, 0.012, 2.27], [-11.009, 3.217, 2.27], [-7.864, 0.012, 2.27], [-7.864, 3.217, 2.27], [-4.718, 0.012, 2.27], [-4.718, 3.217, 2.27], [-3.145, 2.55, 3.178], [-3.145, 0.584, 3.178], [-12.582, 2.55, 3.178], [-12.582, 0.584, 3.178], [-9.436, 2.55, 3.178], [-9.436, 0.584, 3.178], [-6.291, 2.55, 3.178], [-6.291, 0.584, 3.178], [-12.582, 0.012, 4.994], [-12.582, 3.217, 4.994], [-9.436, 0.012, 4.994], [-9.436, 3.217, 4.994], [-6.291, 0.012, 4.994], [-6.291, 3.217, 4.994], [-3.145, 0.012, 4.994], [-3.145, 3.217, 4.994], [-1.574, 2.555, 5.896], [-1.575, 0.59, 5.919], [-11.01, 2.547, 5.887], [-11.007, 0.584, 5.91], [-7.865, 2.546, 5.878], [-7.867, 0.584, 5.911], [-4.714, 2.554, 5.881], [-4.716, 0.591, 5.906], [-4.702, 5.114, 7.701], [-7.881, 5.093, 7.711], [-11.01, 5.098, 7.717], [-1.567, 5.12, 7.73], [-11.007, 3.207, 7.712], [-7.858, 3.202, 7.712], [-4.711, 3.224, 7.717], [-1.59, 3.225, 7.734], [-6.287, 0.583, 8.595], [-6.285, 2.536, 8.564], [-9.435, 2.514, 8.582], [-0.004, 2.55, 8.604], [-12.569, 0.592, 8.636], [-3.152, 2.563, 8.622], [-3.152, 0.602, 8.66], [-9.445, 0.554, 8.665], [-6.272, 5.133, 10.375], [-9.395, 3.159, 10.393], [-0.003, 3.247, 10.402], [-6.248, 3.213, 10.432], [-0.007, 5.136, 10.455], [-9.444, 5.055, 10.484], [-3.135, 0.104, 10.496], [-3.214, 3.281, 10.509], [-1.558, 0.661, 11.289], [-7.825, 0.462, 11.306], [-4.768, 0.802, 11.304], [-10.981, 2.644, 11.332], [-4.754, 2.648, 11.351], [-1.543, 2.601, 11.429], [-7.916, 2.459, 11.437], [-11.028, 0.56, 11.505], [-7.316, 4.721, 13.068], [-1.092, 0.684, 13.236], [-11.459, 4.585, 13.333], [-5.109, 0.717, 13.423], [-9.375, 3.327, 13.482], [-3.078, 4.512, 13.546], [-5.18, 3.337, 13.526], [-3.079, 2.067, 13.573], [-0.944, 3.29, 13.572], [-9.33, 0.807, 13.586], [-7.22, 2.141, 13.619], [-11.545, 1.924, 13.61], [-6.666, 0.727, 15.455], [-0.377, 4.635, 15.448], [-2.476, 0.751, 15.537], [-8.75, 4.58, 15.538], [-10.875, 3.305, 15.499], [-0.401, 2.007, 15.524], [-4.588, 2.024, 15.535], [-2.473, 3.31, 15.579], [-6.648, 3.358, 15.559], [-8.738, 2.045, 15.562], [-4.56, 4.596, 15.545], [-10.859, 0.739, 15.535], [-3.906, 0.764, 17.58], [-10.199, 2.034, 17.547], [-3.906, 3.306, 17.602], [-10.187, 4.574, 17.543], [-12.295, 0.757, 17.567], [-5.996, 2.033, 17.592], [-12.304, 3.315, 17.541], [-5.986, 4.588, 17.602], [-8.084, 0.76, 17.581], [-1.811, 2.032, 17.6], [-8.086, 3.309, 17.595], [-1.808, 4.585, 17.583], [-1.18, 0.754, 19.627], [-7.445, 2.031, 19.632], [-1.18, 3.313, 19.63], [-7.443, 4.584, 19.63], [-9.553, 0.764, 19.595], [-3.263, 2.033, 19.678], [-9.549, 3.31, 19.598], [-3.269, 4.578, 19.669], [-5.345, 0.757, 19.665], [-11.667, 2.039, 19.579], [-5.351, 3.302, 19.67], [-11.663, 4.585, 19.584], [-11.025, 0.773, 21.596], [-4.696, 2.022, 21.74], [-11.024, 3.317, 21.592], [-4.712, 4.564, 21.741], [-6.79, 0.757, 21.695], [-0.548, 2.022, 21.634], [-6.802, 3.308, 21.703], [-0.542, 4.586, 21.67], [-2.619, 0.735, 21.744], [-8.907, 2.039, 21.654], [-2.602, 3.313, 21.782], [-8.911, 4.594, 21.637]]}, "structure_relaxed_in_r2scan": {"lattice_angstrom": [[0.0, 5.098, 0.0], [-12.582, 0.0, 0.0], [-2.951, -0.236, 41.105]], "species": ["Ni", "V", "Ni", "V", "Ni", "Ni", "Ni", "Ni", "V", "Ni", "V", "Ni", "Ni", "Ni", "V", "V", "Ni", "Ni", "Ni", "Ni", "Ni", "Ni", "V", "V", "V", "Ga", "Ga", "N", "Ga", "Ga", "N", "N", "N", "N", "N", "Al", "Al", "N", "N", "Al", "Al", "N", "Ga", "Ga", "Ga", "Ga", "N", "N", "N", "N", "Al", "N", "N", "N", "Al", "Al", "Al", "N", "N", "N", "N", "Ga", "Ga", "Ga", "Ga", "Al", "N", "Al", "N", "Al", "N", "Al", "N", "Ga", "N", "Ga", "N", "Ga", "N", "Ga", "N", "Al", "N", "Al", "N", "Al", "N", "Al", "N", "Ga", "N", "Ga", "N", "Ga", "N", "Ga", "N", "Al", "N", "Al", "N", "Al", "N", "Al", "N", "Ga", "N", "Ga", "N", "Ga", "N", "Ga", "N", "Al", "N", "Al", "N", "Al", "N", "Al", "N", "Ga", "N", "Ga", "N", "Ga", "N", "Ga", "N", "Al", "N", "Al", "N", "Al", "N", "Al", "N", "Ga", "N", "Ga", "N", "Ga", "N", "Ga", "N", "Al", "Al", "Al", "Al", "N", "N", "N", "N", "N", "Ga", "Ga", "Ga", "N", "Ga", "N", "N", "Al", "N", "N", "N", "Al", "Al", "Al", "N", "N", "N", "N", "Ga", "V", "Ga", "Ga", "N", "V", "Ni", "V", "V", "Ni", "Ni", "Ni", "Ni", "Ni", "Ni", "Ni", "V", "Ni", "Ni", "V", "V", "Ni", "Ni", "Ni", "V", "Ni", "V", "Ni", "Ni", "Ni", "Ni", "Ni", "Ni", "V", "V", "V", "V", "Ni", "Ni", "Ni", "Ni", "Ni", "Ni", "Ni", "Ni", "V", "V", "V", "V", "Ni", "Ni", "Ni", "Ni", "Ni", "Ni", "Ni", "Ni", "V", "V", "V", "V", "Ni", "Ni", "Ni", "Ni"], "cartesian_positions_angstrom": [[-9.56, 3.506, -17.488], [-7.437, 2.352, -17.496], [-5.253, 0.988, -17.395], [-7.436, 4.879, -17.511], [-5.354, 3.583, -17.43], [-11.636, 2.222, -17.34], [-9.509, 1.025, -17.458], [-3.196, 2.271, -17.307], [-1.172, 0.938, -17.306], [-3.223, 4.806, -17.256], [-1.094, 3.537, -17.225], [-11.589, 4.867, -17.148], [-6.753, 1.133, -15.603], [-9.0, 4.75, -15.551], [-4.715, 2.536, -15.47], [-10.968, 3.342, -15.401], [-0.522, 2.166, -15.355], [-8.85, 2.248, -15.404], [-6.769, 3.722, -15.322], [-2.573, 3.548, -15.255], [-2.686, 0.943, -15.134], [-0.397, 4.766, -14.943], [-10.893, 0.775, -14.205], [-4.853, 0.204, -14.17], [-7.947, 0.561, -13.777], [-3.322, 2.554, -13.272], [-12.419, 2.797, -13.264], [-12.396, 0.611, -13.205], [-6.157, 2.673, -13.272], [-9.558, 2.926, -13.254], [-3.363, 0.545, -13.179], [-6.3, 0.605, -12.94], [-9.532, 0.722, -12.883], [-3.15, 3.174, -11.425], [0.004, 3.244, -11.402], [-12.574, 5.143, -11.404], [-3.156, 5.071, -11.406], [-6.275, 3.195, -11.358], [-9.431, 3.268, -11.339], [-6.279, 5.071, -11.207], [-9.462, 5.137, -11.172], [-1.579, 0.576, -10.5], [-1.575, 2.535, -10.521], [-7.854, 2.546, -10.462], [-11.019, 2.566, -10.459], [-4.702, 2.514, -10.456], [-4.683, 0.56, -10.397], [-11.058, 0.616, -10.377], [-7.859, 0.593, -10.348], [-1.573, 3.202, -8.681], [-1.574, 5.102, -8.667], [-4.71, 3.197, -8.634], [-11.013, 3.22, -8.631], [-7.861, 3.209, -8.624], [-4.698, 5.092, -8.601], [-11.035, 5.114, -8.59], [-7.862, 5.102, -8.564], [-3.126, 0.577, -7.717], [-0.025, 0.587, -7.711], [-9.449, 0.586, -7.694], [-6.275, 0.577, -7.695], [-0.012, 2.549, -7.735], [-3.132, 2.54, -7.734], [-9.44, 2.549, -7.722], [-6.284, 2.54, -7.72], [-6.287, 0.005, -5.89], [-6.29, 3.209, -5.901], [-3.14, 0.007, -5.905], [-3.143, 3.208, -5.911], [-12.589, 0.01, -5.902], [-12.584, 3.21, -5.91], [-9.439, 0.008, -5.89], [-9.437, 3.212, -5.9], [-7.864, 2.55, -4.994], [-7.864, 0.584, -4.994], [-4.718, 2.55, -4.994], [-4.718, 0.584, -4.994], [-1.573, 2.55, -4.994], [-1.573, 0.584, -4.994], [-11.009, 2.55, -4.994], [-11.009, 0.584, -4.994], [-4.718, 0.012, -3.178], [-4.718, 3.217, -3.178], [-1.573, 0.012, -3.178], [-1.573, 3.217, -3.178], [-11.009, 0.012, -3.178], [-11.009, 3.217, -3.178], [-7.864, 0.012, -3.178], [-7.864, 3.217, -3.178], [-6.291, 2.55, -2.27], [-6.291, 0.584, -2.27], [-3.145, 2.55, -2.27], [-3.145, 0.584, -2.27], [-12.582, 2.55, -2.27], [-12.582, 0.584, -2.27], [-9.436, 2.55, -2.27], [-9.436, 0.584, -2.27], [-3.145, 0.012, -0.454], [-3.145, 3.217, -0.454], [-12.582, 0.012, -0.454], [-12.582, 3.217, -0.454], [-9.436, 0.012, -0.454], [-9.436, 3.217, -0.454], [-6.291, 0.012, -0.454], [-6.291, 3.217, -0.454], [-4.718, 2.55, 0.454], [-4.718, 0.584, 0.454], [-1.573, 2.55, 0.454], [-1.573, 0.584, 0.454], [-11.009, 2.55, 0.454], [-11.009, 0.584, 0.454], [-7.864, 2.55, 0.454], [-7.864, 0.584, 0.454], [-1.573, 0.012, 2.27], [-1.573, 3.217, 2.27], [-11.009, 0.012, 2.27], [-11.009, 3.217, 2.27], [-7.864, 0.012, 2.27], [-7.864, 3.217, 2.27], [-4.718, 0.012, 2.27], [-4.718, 3.217, 2.27], [-3.145, 2.55, 3.178], [-3.145, 0.584, 3.178], [-12.582, 2.55, 3.178], [-12.582, 0.584, 3.178], [-9.436, 2.55, 3.178], [-9.436, 0.584, 3.178], [-6.291, 2.55, 3.178], [-6.291, 0.584, 3.178], [-12.582, 0.012, 4.994], [-12.582, 3.217, 4.994], [-9.436, 0.012, 4.994], [-9.436, 3.217, 4.994], [-6.291, 0.012, 4.994], [-6.291, 3.217, 4.994], [-3.145, 0.012, 4.994], [-3.145, 3.217, 4.994], [-1.576, 2.554, 5.91], [-1.574, 0.59, 5.908], [-11.011, 2.545, 5.896], [-11.007, 0.584, 5.899], [-7.864, 2.544, 5.891], [-7.867, 0.583, 5.902], [-4.714, 2.552, 5.896], [-4.716, 0.591, 5.894], [-4.708, 5.114, 7.707], [-7.887, 5.093, 7.721], [-11.013, 5.099, 7.724], [-1.571, 5.123, 7.74], [-11.011, 3.207, 7.698], [-7.861, 3.2, 7.704], [-4.716, 3.222, 7.711], [-1.597, 3.226, 7.725], [-6.295, 0.584, 8.584], [-6.289, 2.536, 8.586], [-9.442, 2.514, 8.594], [-0.008, 2.553, 8.614], [-12.57, 0.598, 8.623], [-3.157, 2.565, 8.648], [-3.157, 0.606, 8.641], [-9.45, 0.557, 8.654], [-6.275, 5.136, 10.382], [-9.411, 3.167, 10.376], [-0.012, 3.256, 10.382], [-6.269, 3.216, 10.419], [-0.016, 5.141, 10.472], [-9.458, 5.06, 10.51], [-3.144, 0.107, 10.499], [-3.225, 3.283, 10.497], [-1.569, 0.683, 11.261], [-7.828, 0.469, 11.302], [-4.773, 0.817, 11.269], [-10.99, 2.658, 11.345], [-4.776, 2.678, 11.367], [-1.545, 2.614, 11.448], [-7.936, 2.483, 11.462], [-11.04, 0.56, 11.503], [-7.285, 4.747, 13.059], [-1.073, 0.708, 13.24], [-11.418, 4.583, 13.337], [-5.072, 0.708, 13.345], [-9.327, 3.343, 13.508], [-3.05, 4.512, 13.541], [-5.155, 3.356, 13.508], [-3.053, 2.073, 13.568], [-0.938, 3.287, 13.57], [-9.275, 0.849, 13.626], [-7.181, 2.16, 13.605], [-11.532, 1.923, 13.602], [-6.642, 0.73, 15.435], [-0.343, 4.649, 15.428], [-2.465, 0.759, 15.541], [-8.731, 4.584, 15.576], [-10.842, 3.305, 15.501], [-0.373, 2.015, 15.521], [-4.574, 2.034, 15.511], [-2.436, 3.312, 15.59], [-6.613, 3.368, 15.561], [-8.692, 2.056, 15.578], [-4.536, 4.617, 15.528], [-10.815, 0.743, 15.544], [-3.89, 0.777, 17.581], [-10.175, 2.04, 17.552], [-3.891, 3.315, 17.591], [-10.177, 4.578, 17.555], [-12.274, 0.768, 17.556], [-5.981, 2.044, 17.591], [-12.288, 3.321, 17.523], [-5.972, 4.6, 17.6], [-8.064, 0.761, 17.587], [-1.792, 2.036, 17.604], [-8.072, 3.319, 17.609], [-1.783, 4.597, 17.582], [-1.171, 0.762, 19.628], [-7.438, 2.035, 19.634], [-1.177, 3.322, 19.623], [-7.431, 4.588, 19.636], [-9.551, 0.768, 19.599], [-3.254, 2.042, 19.681], [-9.542, 3.313, 19.616], [-3.263, 4.584, 19.674], [-5.338, 0.765, 19.672], [-11.665, 2.051, 19.571], [-5.343, 3.309, 19.669], [-11.662, 4.592, 19.582], [-11.028, 0.785, 21.582], [-4.691, 2.034, 21.737], [-11.021, 3.327, 21.593], [-4.714, 4.569, 21.736], [-6.788, 0.761, 21.708], [-0.55, 2.036, 21.623], [-6.8, 3.313, 21.703], [-0.537, 4.598, 21.662], [-2.615, 0.734, 21.744], [-8.902, 2.035, 21.672], [-2.594, 3.328, 21.789], [-8.904, 4.604, 21.649]]}}, {"contact_face": "(011)", "contact_strains_percent": [6.6, -3.7], "area_angstrom2": 64.1, "formula": "Al32Ga34N68Ni48V27", "electron_barrier_eV": 1.71, "hole_barrier_eV": 2.47, "interface_energy_J_per_m2": 1.99, "rough_electron_barrier_at_the_opposite_face_eV": 1.4, "k_mesh": [6, 2, 1], "largest_force_eV_per_angstrom": 0.083, "relaxation_settled": true, "thickest_mixed_layer_angstrom": 0.4, "contact_atoms": 75, "contact_atoms_over_3.6_angstrom_from_the_semiconductors": 47, "structure_from_the_learned_potential": {"lattice_angstrom": [[0.0, 5.098, 0.0], [-12.582, 0.0, 0.0], [1.824, -0.564, 36.658]], "species": ["V", "V", "V", "V", "V", "V", "Ni", "Ni", "Ni", "Ni", "Ni", "Ni", "Ni", "Ni", "Ni", "Ni", "Ni", "V", "V", "V", "Ga", "V", "N", "N", "N", "Ga", "N", "V", "N", "N", "Al", "Al", "Al", "N", "Al", "N", "Ga", "N", "N", "N", "N", "Ga", "Ga", "Ga", "Al", "N", "Al", "N", "Al", "N", "Al", "N", "Ga", "N", "Ga", "N", "Ga", "N", "Ga", "N", "Al", "N", "Al", "N", "Al", "N", "Al", "N", "Ga", "N", "Ga", "N", "Ga", "N", "Ga", "N", "Al", "N", "Al", "N", "Al", "N", "Al", "N", "Ga", "N", "Ga", "N", "Ga", "N", "Ga", "N", "Al", "N", "Al", "N", "Al", "N", "Al", "N", "Ga", "N", "Ga", "N", "Ga", "N", "Ga", "N", "Al", "N", "Al", "N", "Al", "N", "Al", "N", "Ga", "N", "Ga", "N", "Ga", "N", "Ga", "N", "Al", "Al", "Al", "Al", "N", "N", "N", "N", "N", "Ga", "N", "N", "N", "Ga", "Ga", "Ga", "Al", "N", "Al", "Al", "Al", "N", "N", "N", "N", "N", "Ga", "N", "N", "Ga", "Ga", "Ga", "V", "V", "V", "V", "Ni", "Ni", "Ni", "Ni", "Ni", "Ni", "Ni", "Ni", "Ni", "Ni", "Ni", "Ni", "Ni", "V", "V", "V", "V", "V", "V", "Ni", "Ni", "Ni", "Ni", "Ni", "Ni", "Ni", "Ni", "Ni", "Ni", "Ni", "Ni", "V", "V", "V", "V", "V", "V", "Ni", "Ni", "Ni", "Ni", "Ni", "Ni", "Ni", "Ni", "Ni", "Ni", "Ni", "Ni"], "cartesian_positions_angstrom": [[-3.023, 2.142, -14.358], [-3.032, 4.691, -14.314], [-7.158, 1.322, -14.259], [-11.397, 0.445, -14.255], [-7.162, 3.85, -14.235], [-11.4, 3.014, -14.144], [-9.02, 0.138, -13.421], [-0.874, 4.493, -13.309], [-0.892, 1.797, -13.298], [-4.846, 1.266, -13.167], [-9.093, 2.683, -13.161], [-4.925, 3.831, -13.106], [-2.794, 3.125, -12.157], [-6.79, 2.54, -12.137], [-6.781, 5.112, -12.022], [-10.662, 4.286, -12.042], [-0.144, 3.178, -11.658], [-3.176, 0.389, -11.492], [-12.571, 0.619, -11.379], [-9.192, 1.023, -11.353], [-4.764, 2.644, -10.75], [-8.189, 3.401, -10.636], [-10.89, 0.616, -10.433], [-7.898, 0.177, -10.435], [-4.451, 0.609, -10.367], [-10.884, 2.69, -10.36], [-1.557, 0.68, -10.314], [-1.674, 2.526, -10.308], [-4.735, 3.192, -8.773], [-7.884, 3.196, -8.728], [-4.704, 5.078, -8.632], [-10.985, 5.12, -8.586], [-7.844, 5.113, -8.556], [-1.595, 3.24, -8.586], [-1.578, 5.127, -8.537], [-11.006, 3.243, -8.535], [-6.28, 2.539, -7.805], [-6.272, 0.578, -7.736], [-12.565, 0.595, -7.697], [-9.417, 0.596, -7.697], [-3.16, 0.579, -7.683], [-3.224, 2.536, -7.729], [-9.416, 2.546, -7.704], [-12.574, 2.548, -7.682], [-6.285, 0.004, -5.893], [-6.292, 3.201, -5.967], [-3.149, 0.005, -5.871], [-3.156, 3.209, -5.929], [-12.578, 0.01, -5.869], [-12.587, 3.219, -5.898], [-9.433, 0.008, -5.871], [-9.428, 3.215, -5.909], [-7.864, 2.55, -4.994], [-7.864, 0.584, -4.994], [-4.718, 2.55, -4.994], [-4.718, 0.584, -4.994], [-1.573, 2.55, -4.994], [-1.573, 0.584, -4.994], [-11.009, 2.55, -4.994], [-11.009, 0.584, -4.994], [-4.718, 0.012, -3.178], [-4.718, 3.217, -3.178], [-1.573, 0.012, -3.178], [-1.573, 3.217, -3.178], [-11.009, 0.012, -3.178], [-11.009, 3.217, -3.178], [-7.864, 0.012, -3.178], [-7.864, 3.217, -3.178], [-6.291, 2.55, -2.27], [-6.291, 0.584, -2.27], [-3.145, 2.55, -2.27], [-3.145, 0.584, -2.27], [-12.582, 2.55, -2.27], [-12.582, 0.584, -2.27], [-9.436, 2.55, -2.27], [-9.436, 0.584, -2.27], [-3.145, 0.012, -0.454], [-3.145, 3.217, -0.454], [-12.582, 0.012, -0.454], [-12.582, 3.217, -0.454], [-9.436, 0.012, -0.454], [-9.436, 3.217, -0.454], [-6.291, 0.012, -0.454], [-6.291, 3.217, -0.454], [-4.718, 2.55, 0.454], [-4.718, 0.584, 0.454], [-1.573, 2.55, 0.454], [-1.573, 0.584, 0.454], [-11.009, 2.55, 0.454], [-11.009, 0.584, 0.454], [-7.864, 2.55, 0.454], [-7.864, 0.584, 0.454], [-1.573, 0.012, 2.27], [-1.573, 3.217, 2.27], [-11.009, 0.012, 2.27], [-11.009, 3.217, 2.27], [-7.864, 0.012, 2.27], [-7.864, 3.217, 2.27], [-4.718, 0.012, 2.27], [-4.718, 3.217, 2.27], [-3.145, 2.55, 3.178], [-3.145, 0.584, 3.178], [-12.582, 2.55, 3.178], [-12.582, 0.584, 3.178], [-9.436, 2.55, 3.178], [-9.436, 0.584, 3.178], [-6.291, 2.55, 3.178], [-6.291, 0.584, 3.178], [-12.582, 0.012, 4.994], [-12.582, 3.217, 4.994], [-9.436, 0.012, 4.994], [-9.436, 3.217, 4.994], [-6.291, 0.012, 4.994], [-6.291, 3.217, 4.994], [-3.145, 0.012, 4.994], [-3.145, 3.217, 4.994], [-1.576, 2.55, 5.891], [-1.572, 0.585, 5.914], [-11.003, 2.552, 5.887], [-11.01, 0.591, 5.89], [-7.865, 2.558, 5.902], [-7.863, 0.592, 5.906], [-4.718, 2.55, 5.889], [-4.721, 0.587, 5.912], [-11.01, 5.108, 7.675], [-7.858, 5.116, 7.7], [-4.724, 5.104, 7.717], [-1.572, 5.097, 7.718], [-4.72, 3.213, 7.716], [-1.582, 3.203, 7.726], [-10.988, 3.22, 7.723], [-7.865, 3.222, 7.754], [-9.448, 0.61, 8.579], [-12.572, 2.531, 8.574], [-12.556, 0.574, 8.615], [-3.152, 0.57, 8.637], [-6.306, 0.588, 8.643], [-3.162, 2.534, 8.62], [-6.274, 2.55, 8.622], [-9.435, 2.569, 8.658], [-9.466, 5.134, 10.334], [-12.569, 3.206, 10.373], [-12.494, 5.08, 10.41], [-3.153, 5.082, 10.433], [-6.358, 5.12, 10.444], [-6.22, 3.231, 10.443], [-3.183, 3.195, 10.452], [-9.447, 3.274, 10.566], [-1.519, 0.576, 11.222], [-7.979, 0.652, 11.295], [-1.593, 2.589, 11.304], [-4.75, 0.58, 11.326], [-10.934, 0.583, 11.402], [-7.703, 2.601, 11.396], [-11.153, 2.544, 11.457], [-4.691, 2.609, 11.551], [-9.232, 1.171, 12.875], [-9.334, 3.753, 12.896], [-1.145, 0.461, 13.072], [-4.994, 0.074, 13.133], [-0.873, 3.116, 13.37], [-11.306, 0.112, 13.687], [-7.076, 3.814, 13.8], [-11.166, 2.679, 13.895], [-4.888, 2.93, 13.914], [-6.896, 1.268, 13.933], [-2.775, 1.824, 13.991], [-2.912, 4.369, 14.068], [-8.859, 5.109, 14.911], [-8.861, 2.536, 14.949], [-0.419, 1.647, 15.12], [-0.433, 4.309, 15.201], [-4.603, 0.885, 15.186], [-6.582, 4.895, 15.99], [-10.753, 3.959, 16.027], [-10.757, 1.388, 16.018], [-6.514, 2.382, 16.034], [-2.352, 0.534, 16.122], [-2.362, 3.055, 16.113], [-0.067, 2.891, 17.169], [-8.454, 3.75, 17.056], [-0.056, 0.362, 17.212], [-8.442, 1.194, 17.046], [-4.254, 2.035, 17.204], [-4.287, 4.5, 17.047], [-10.327, 2.623, 18.154], [-6.166, 3.479, 18.162], [-10.316, 0.076, 18.163], [-6.171, 0.911, 18.152], [-1.961, 1.758, 18.196], [-1.981, 4.293, 18.173], [-3.876, 3.24, 19.274], [-12.22, 4.072, 19.219], [-3.886, 0.67, 19.23], [-12.215, 1.53, 19.243], [-8.059, 2.337, 19.174], [-8.062, 4.893, 19.212], [-1.561, 2.978, 20.258], [-9.949, 3.805, 20.302], [-1.577, 0.413, 20.238], [-9.937, 1.27, 20.301], [-5.771, 2.103, 20.28], [-5.784, 4.655, 20.306], [-11.838, 2.674, 21.309], [-7.692, 3.448, 21.288], [-11.851, 0.127, 21.279], [-7.68, 0.981, 21.336], [-3.469, 1.95, 21.372], [-3.466, 4.492, 21.393]]}, "structure_relaxed_in_r2scan": {"lattice_angstrom": [[0.0, 5.098, 0.0], [-12.582, 0.0, 0.0], [1.797, -0.612, 36.618]], "species": ["V", "V", "V", "V", "V", "V", "Ni", "Ni", "Ni", "Ni", "Ni", "Ni", "Ni", "Ni", "Ni", "Ni", "Ni", "V", "V", "V", "Ga", "V", "N", "N", "N", "Ga", "N", "V", "N", "N", "Al", "Al", "Al", "N", "Al", "N", "Ga", "N", "N", "N", "N", "Ga", "Ga", "Ga", "Al", "N", "Al", "N", "Al", "N", "Al", "N", "Ga", "N", "Ga", "N", "Ga", "N", "Ga", "N", "Al", "N", "Al", "N", "Al", "N", "Al", "N", "Ga", "N", "Ga", "N", "Ga", "N", "Ga", "N", "Al", "N", "Al", "N", "Al", "N", "Al", "N", "Ga", "N", "Ga", "N", "Ga", "N", "Ga", "N", "Al", "N", "Al", "N", "Al", "N", "Al", "N", "Ga", "N", "Ga", "N", "Ga", "N", "Ga", "N", "Al", "N", "Al", "N", "Al", "N", "Al", "N", "Ga", "N", "Ga", "N", "Ga", "N", "Ga", "N", "Al", "Al", "Al", "Al", "N", "N", "N", "N", "N", "Ga", "N", "N", "N", "Ga", "Ga", "Ga", "Al", "N", "Al", "Al", "Al", "N", "N", "N", "N", "N", "Ga", "N", "N", "Ga", "Ga", "Ga", "V", "V", "V", "V", "Ni", "Ni", "Ni", "Ni", "Ni", "Ni", "Ni", "Ni", "Ni", "Ni", "Ni", "Ni", "Ni", "V", "V", "V", "V", "V", "V", "Ni", "Ni", "Ni", "Ni", "Ni", "Ni", "Ni", "Ni", "Ni", "Ni", "Ni", "Ni", "V", "V", "V", "V", "V", "V", "Ni", "Ni", "Ni", "Ni", "Ni", "Ni", "Ni", "Ni", "Ni", "Ni", "Ni", "Ni"], "cartesian_positions_angstrom": [[-3.019, 2.211, -14.313], [-3.009, 4.782, -14.26], [-7.16, 1.353, -14.266], [-11.388, 0.462, -14.243], [-7.172, 3.89, -14.217], [-11.376, 3.037, -14.099], [-9.028, 0.172, -13.397], [-0.847, 4.494, -13.256], [-0.902, 1.796, -13.264], [-4.879, 1.261, -13.18], [-9.087, 2.743, -13.117], [-4.918, 3.826, -13.084], [-2.773, 3.18, -12.125], [-6.763, 2.56, -12.144], [-6.767, 5.144, -12.023], [-10.637, 4.323, -11.977], [-0.118, 3.155, -11.622], [-3.179, 0.446, -11.478], [-12.595, 0.594, -11.349], [-9.153, 1.021, -11.319], [-4.727, 2.686, -10.748], [-8.214, 3.403, -10.686], [-10.883, 0.594, -10.437], [-7.849, 0.176, -10.427], [-4.482, 0.65, -10.37], [-10.86, 2.674, -10.365], [-1.579, 0.705, -10.3], [-1.657, 2.578, -10.313], [-4.739, 3.214, -8.75], [-7.896, 3.197, -8.712], [-4.704, 5.097, -8.646], [-10.983, 5.106, -8.594], [-7.836, 5.098, -8.563], [-1.602, 3.249, -8.553], [-1.584, 5.125, -8.544], [-10.996, 3.234, -8.52], [-6.295, 2.549, -7.824], [-6.271, 0.588, -7.726], [-12.566, 0.596, -7.698], [-9.414, 0.588, -7.695], [-3.161, 0.592, -7.677], [-3.23, 2.545, -7.734], [-9.404, 2.54, -7.709], [-12.575, 2.55, -7.696], [-6.285, 0.006, -5.909], [-6.292, 3.202, -5.952], [-3.151, 0.008, -5.886], [-3.156, 3.21, -5.91], [-12.578, 0.009, -5.887], [-12.586, 3.215, -5.885], [-9.433, 0.005, -5.887], [-9.429, 3.211, -5.89], [-7.864, 2.55, -4.994], [-7.864, 0.584, -4.994], [-4.718, 2.55, -4.994], [-4.718, 0.584, -4.994], [-1.573, 2.55, -4.994], [-1.573, 0.584, -4.994], [-11.009, 2.55, -4.994], [-11.009, 0.584, -4.994], [-4.718, 0.012, -3.178], [-4.718, 3.217, -3.178], [-1.573, 0.012, -3.178], [-1.573, 3.217, -3.178], [-11.009, 0.012, -3.178], [-11.009, 3.217, -3.178], [-7.864, 0.012, -3.178], [-7.864, 3.217, -3.178], [-6.291, 2.55, -2.27], [-6.291, 0.584, -2.27], [-3.145, 2.55, -2.27], [-3.145, 0.584, -2.27], [-12.582, 2.55, -2.27], [-12.582, 0.584, -2.27], [-9.436, 2.55, -2.27], [-9.436, 0.584, -2.27], [-3.145, 0.012, -0.454], [-3.145, 3.217, -0.454], [-12.582, 0.012, -0.454], [-12.582, 3.217, -0.454], [-9.436, 0.012, -0.454], [-9.436, 3.217, -0.454], [-6.291, 0.012, -0.454], [-6.291, 3.217, -0.454], [-4.718, 2.55, 0.454], [-4.718, 0.584, 0.454], [-1.573, 2.55, 0.454], [-1.573, 0.584, 0.454], [-11.009, 2.55, 0.454], [-11.009, 0.584, 0.454], [-7.864, 2.55, 0.454], [-7.864, 0.584, 0.454], [-1.573, 0.012, 2.27], [-1.573, 3.217, 2.27], [-11.009, 0.012, 2.27], [-11.009, 3.217, 2.27], [-7.864, 0.012, 2.27], [-7.864, 3.217, 2.27], [-4.718, 0.012, 2.27], [-4.718, 3.217, 2.27], [-3.145, 2.55, 3.178], [-3.145, 0.584, 3.178], [-12.582, 2.55, 3.178], [-12.582, 0.584, 3.178], [-9.436, 2.55, 3.178], [-9.436, 0.584, 3.178], [-6.291, 2.55, 3.178], [-6.291, 0.584, 3.178], [-12.582, 0.012, 4.994], [-12.582, 3.217, 4.994], [-9.436, 0.012, 4.994], [-9.436, 3.217, 4.994], [-6.291, 0.012, 4.994], [-6.291, 3.217, 4.994], [-3.145, 0.012, 4.994], [-3.145, 3.217, 4.994], [-1.577, 2.547, 5.902], [-1.572, 0.584, 5.902], [-11.0, 2.552, 5.904], [-11.01, 0.592, 5.878], [-7.866, 2.559, 5.922], [-7.862, 0.593, 5.893], [-4.717, 2.548, 5.9], [-4.719, 0.586, 5.901], [-11.009, 5.114, 7.68], [-7.853, 5.125, 7.705], [-4.718, 5.104, 7.723], [-1.572, 5.098, 7.726], [-4.715, 3.211, 7.706], [-1.578, 3.202, 7.715], [-10.977, 3.222, 7.721], [-7.863, 3.228, 7.754], [-9.444, 0.627, 8.556], [-12.568, 2.53, 8.584], [-12.556, 0.576, 8.598], [-3.148, 0.573, 8.627], [-6.297, 0.593, 8.623], [-3.158, 2.534, 8.636], [-6.266, 2.552, 8.641], [-9.428, 2.585, 8.704], [-9.453, 5.165, 10.324], [-12.57, 3.205, 10.361], [-12.49, 5.076, 10.416], [-3.149, 5.086, 10.453], [-6.355, 5.126, 10.448], [-6.193, 3.238, 10.436], [-3.171, 3.199, 10.44], [-9.433, 3.301, 10.58], [-1.51, 0.581, 11.211], [-7.968, 0.674, 11.256], [-1.589, 2.592, 11.32], [-4.75, 0.591, 11.313], [-10.924, 0.578, 11.36], [-7.638, 2.608, 11.453], [-11.198, 2.526, 11.493], [-4.66, 2.611, 11.58], [-9.251, 1.278, 12.88], [-9.366, 3.817, 12.765], [-1.184, 0.465, 13.08], [-5.039, 0.058, 13.117], [-0.963, 3.138, 13.393], [-11.28, 0.182, 13.754], [-7.137, 3.807, 13.737], [-11.179, 2.747, 13.875], [-4.931, 2.958, 13.924], [-6.942, 1.271, 13.911], [-2.821, 1.835, 13.957], [-2.957, 4.415, 14.068], [-8.896, 5.132, 14.866], [-8.901, 2.585, 14.93], [-0.434, 1.668, 15.104], [-0.427, 4.335, 15.188], [-4.652, 0.88, 15.149], [-6.611, 4.864, 15.924], [-10.77, 3.988, 16.003], [-10.78, 1.418, 16.003], [-6.55, 2.386, 16.002], [-2.362, 0.562, 16.107], [-2.385, 3.084, 16.101], [-0.095, 2.903, 17.152], [-8.475, 3.76, 17.042], [-0.075, 0.38, 17.208], [-8.477, 1.2, 17.009], [-4.286, 2.036, 17.164], [-4.303, 4.488, 16.996], [-10.35, 2.622, 18.133], [-6.174, 3.468, 18.138], [-10.333, 0.078, 18.162], [-6.191, 0.897, 18.099], [-1.977, 1.774, 18.182], [-1.996, 4.308, 18.16], [-3.892, 3.232, 19.244], [-12.256, 4.074, 19.21], [-3.906, 0.661, 19.194], [-12.24, 1.529, 19.236], [-8.078, 2.336, 19.133], [-8.075, 4.891, 19.205], [-1.586, 2.983, 20.26], [-9.977, 3.809, 20.274], [-1.601, 0.422, 20.234], [-9.952, 1.276, 20.292], [-5.793, 2.088, 20.238], [-5.808, 4.634, 20.276], [-11.845, 2.664, 21.306], [-7.711, 3.434, 21.267], [-11.848, 0.104, 21.263], [-7.685, 0.972, 21.324], [-3.498, 1.922, 21.343], [-3.477, 4.454, 21.366]]}}, {"contact_face": "(011)", "contact_strains_percent": [6.6, -3.7], "area_angstrom2": 64.1, "formula": "Al36Ga40N76Ni51V28", "electron_barrier_eV": 1.75, "hole_barrier_eV": 2.44, "interface_energy_J_per_m2": 2.22, "rough_electron_barrier_at_the_opposite_face_eV": 1.55, "k_mesh": [6, 2, 1], "largest_force_eV_per_angstrom": 0.088, "relaxation_settled": true, "thickest_mixed_layer_angstrom": 0.5, "contact_atoms": 79, "contact_atoms_over_3.6_angstrom_from_the_semiconductors": 50, "structure_from_the_learned_potential": {"lattice_angstrom": [[0.0, 5.098, 0.0], [-12.582, 0.0, 0.0], [-2.795, -2.227, 40.419]], "species": ["Ni", "Ni", "Ni", "Ni", "Ni", "Ni", "Ni", "Ni", "Ni", "Ni", "Ni", "Ni", "V", "V", "V", "V", "V", "Ni", "N", "V", "Ni", "Ni", "Ga", "N", "Ga", "N", "Ga", "N", "Ga", "N", "N", "Al", "Al", "Al", "N", "Al", "N", "Ga", "N", "N", "N", "Ga", "N", "Ga", "Ga", "N", "Al", "N", "Al", "Al", "Al", "N", "N", "N", "N", "N", "N", "Ga", "Ga", "Ga", "Ga", "Al", "N", "Al", "N", "Al", "N", "Al", "N", "Ga", "N", "Ga", "N", "Ga", "N", "Ga", "N", "Al", "N", "Al", "N", "Al", "N", "Al", "N", "Ga", "N", "Ga", "N", "Ga", "N", "Ga", "N", "Al", "N", "Al", "N", "Al", "N", "Al", "N", "Ga", "N", "Ga", "N", "Ga", "N", "Ga", "N", "Al", "N", "Al", "N", "Al", "N", "Al", "N", "Ga", "N", "Ga", "N", "Ga", "N", "Ga", "N", "Al", "N", "Al", "N", "Al", "N", "Al", "N", "Ga", "N", "Ga", "N", "Ga", "N", "Ga", "N", "Al", "Al", "Al", "Al", "N", "N", "N", "N", "N", "N", "N", "N", "Ga", "Ga", "Ga", "Ga", "Al", "Al", "Al", "Al", "N", "N", "N", "N", "N", "N", "N", "N", "Ga", "Ga", "Ga", "Ga", "V", "V", "V", "V", "Ni", "Ni", "Ni", "Ni", "Ni", "Ni", "Ni", "Ni", "Ni", "Ni", "Ni", "Ni", "V", "V", "V", "V", "V", "V", "Ni", "Ni", "Ni", "Ni", "Ni", "Ni", "Ni", "Ni", "Ni", "Ni", "Ni", "Ni", "V", "V", "V", "V", "V", "V", "Ni", "Ni", "Ni", "Ni", "Ni", "Ni", "Ni", "Ni", "Ni", "Ni", "Ni", "Ni", "V", "V", "V", "V", "V", "V"], "cartesian_positions_angstrom": [[-7.544, 3.64, -17.313], [-11.641, 0.306, -17.102], [-3.334, 4.419, -17.073], [-11.646, 2.848, -17.088], [-7.609, 1.017, -17.095], [-3.33, 1.773, -17.03], [-1.327, 0.432, -16.174], [-1.378, 3.008, -16.104], [-5.726, 4.515, -16.032], [-5.687, 1.904, -16.01], [-9.802, 4.139, -15.975], [-9.779, 1.556, -15.935], [-3.906, 3.15, -15.268], [-7.835, 2.849, -15.259], [-12.115, 4.227, -14.985], [-12.03, 1.544, -14.912], [-7.419, 0.45, -14.478], [-2.031, 1.656, -14.262], [-8.73, 4.172, -14.263], [-4.467, 0.55, -14.206], [-2.101, 4.326, -14.191], [-10.088, 0.226, -13.751], [-6.092, 2.633, -13.386], [-12.011, 0.217, -13.333], [-9.759, 2.552, -13.338], [-6.057, 0.536, -13.162], [-0.366, 2.876, -13.066], [-2.999, 0.491, -13.049], [-3.456, 2.804, -12.913], [-9.485, 3.176, -11.47], [-6.276, 3.175, -11.46], [-12.493, 5.114, -11.402], [-6.247, 5.066, -11.369], [-9.456, 5.059, -11.358], [-0.039, 3.229, -11.264], [-3.095, 5.121, -11.219], [-3.178, 3.237, -11.136], [-7.876, 2.52, -10.563], [-7.86, 0.548, -10.529], [-1.486, 0.59, -10.44], [-10.982, 0.582, -10.44], [-11.002, 2.532, -10.448], [-4.719, 0.576, -10.409], [-4.795, 2.525, -10.362], [-1.572, 2.531, -10.339], [-7.87, 3.189, -8.725], [-7.863, 5.089, -8.658], [-11.004, 3.205, -8.65], [-11.0, 5.098, -8.609], [-1.539, 5.102, -8.592], [-4.724, 5.097, -8.585], [-4.75, 3.208, -8.584], [-1.57, 3.215, -8.568], [-9.421, 0.574, -7.741], [-3.136, 0.581, -7.723], [-6.313, 0.576, -7.73], [-12.56, 0.584, -7.707], [-9.424, 2.541, -7.74], [-6.33, 2.539, -7.712], [-12.562, 2.545, -7.693], [-3.158, 2.545, -7.689], [-6.296, 0.008, -5.895], [-6.3, 3.211, -5.91], [-3.143, 0.009, -5.888], [-3.149, 3.216, -5.894], [-12.577, 0.009, -5.884], [-12.577, 3.215, -5.897], [-9.432, 0.008, -5.902], [-9.433, 3.208, -5.928], [-7.864, 2.55, -4.994], [-7.864, 0.584, -4.994], [-4.718, 2.55, -4.994], [-4.718, 0.584, -4.994], [-1.573, 2.55, -4.994], [-1.573, 0.584, -4.994], [-11.009, 2.55, -4.994], [-11.009, 0.584, -4.994], [-4.718, 0.012, -3.178], [-4.718, 3.217, -3.178], [-1.573, 0.012, -3.178], [-1.573, 3.217, -3.178], [-11.009, 0.012, -3.178], [-11.009, 3.217, -3.178], [-7.864, 0.012, -3.178], [-7.864, 3.217, -3.178], [-6.291, 2.55, -2.27], [-6.291, 0.584, -2.27], [-3.145, 2.55, -2.27], [-3.145, 0.584, -2.27], [-12.582, 2.55, -2.27], [-12.582, 0.584, -2.27], [-9.436, 2.55, -2.27], [-9.436, 0.584, -2.27], [-3.145, 0.012, -0.454], [-3.145, 3.217, -0.454], [-12.582, 0.012, -0.454], [-12.582, 3.217, -0.454], [-9.436, 0.012, -0.454], [-9.436, 3.217, -0.454], [-6.291, 0.012, -0.454], [-6.291, 3.217, -0.454], [-4.718, 2.55, 0.454], [-4.718, 0.584, 0.454], [-1.573, 2.55, 0.454], [-1.573, 0.584, 0.454], [-11.009, 2.55, 0.454], [-11.009, 0.584, 0.454], [-7.864, 2.55, 0.454], [-7.864, 0.584, 0.454], [-1.573, 0.012, 2.27], [-1.573, 3.217, 2.27], [-11.009, 0.012, 2.27], [-11.009, 3.217, 2.27], [-7.864, 0.012, 2.27], [-7.864, 3.217, 2.27], [-4.718, 0.012, 2.27], [-4.718, 3.217, 2.27], [-3.145, 2.55, 3.178], [-3.145, 0.584, 3.178], [-12.582, 2.55, 3.178], [-12.582, 0.584, 3.178], [-9.436, 2.55, 3.178], [-9.436, 0.584, 3.178], [-6.291, 2.55, 3.178], [-6.291, 0.584, 3.178], [-12.582, 0.012, 4.994], [-12.582, 3.217, 4.994], [-9.436, 0.012, 4.994], [-9.436, 3.217, 4.994], [-6.291, 0.012, 4.994], [-6.291, 3.217, 4.994], [-3.145, 0.012, 4.994], [-3.145, 3.217, 4.994], [-1.574, 2.556, 5.895], [-1.576, 0.592, 5.891], [-11.007, 2.554, 5.898], [-11.004, 0.59, 5.89], [-7.861, 2.552, 5.896], [-7.865, 0.586, 5.917], [-4.721, 2.552, 5.892], [-4.719, 0.588, 5.911], [-10.99, 5.105, 7.673], [-1.583, 5.114, 7.675], [-4.722, 5.11, 7.714], [-7.86, 5.105, 7.722], [-4.728, 3.218, 7.72], [-7.859, 3.212, 7.73], [-1.58, 3.221, 7.745], [-11.003, 3.213, 7.752], [-12.57, 0.599, 8.531], [-3.134, 0.592, 8.614], [-9.452, 0.575, 8.634], [-6.29, 0.585, 8.645], [-3.173, 2.554, 8.621], [-0.007, 2.551, 8.628], [-6.288, 2.548, 8.636], [-9.412, 2.539, 8.633], [-12.57, 5.095, 10.265], [-3.07, 5.121, 10.401], [-9.507, 5.088, 10.423], [-6.29, 5.114, 10.445], [-3.235, 3.245, 10.454], [-6.295, 3.224, 10.46], [-9.38, 3.199, 10.48], [-0.021, 3.243, 10.527], [-1.452, 0.626, 11.224], [-4.662, 0.639, 11.276], [-7.921, 0.611, 11.282], [-11.112, 0.555, 11.321], [-10.902, 2.525, 11.372], [-1.75, 2.567, 11.392], [-4.79, 2.656, 11.525], [-7.806, 2.608, 11.566], [-0.085, 1.117, 12.773], [-0.041, 3.718, 12.849], [-8.165, 4.991, 13.012], [-4.203, 0.464, 13.09], [-6.519, 3.318, 13.625], [-10.643, 5.042, 13.664], [-2.368, 4.137, 13.772], [-2.299, 1.675, 13.778], [-10.704, 2.513, 13.79], [-6.399, 0.8, 13.955], [-4.552, 2.027, 14.796], [-8.782, 1.132, 14.83], [-8.8, 3.6, 14.834], [-0.426, 0.127, 14.843], [-0.388, 2.673, 14.898], [-4.667, 4.396, 14.948], [-11.043, 3.852, 15.865], [-2.688, 0.451, 15.889], [-11.05, 1.29, 15.876], [-6.856, 2.211, 15.947], [-6.902, 4.709, 15.958], [-2.656, 3.001, 15.959], [-4.962, 3.252, 17.038], [-4.967, 0.739, 16.945], [-9.15, 4.973, 16.93], [-0.752, 4.079, 16.969], [-9.148, 2.419, 16.96], [-0.77, 1.51, 16.977], [-7.263, 3.512, 18.053], [-7.26, 0.962, 18.039], [-11.44, 0.113, 17.998], [-3.054, 4.385, 18.019], [-11.45, 2.659, 17.998], [-3.066, 1.816, 18.026], [-1.157, 2.912, 19.068], [-1.151, 0.366, 19.079], [-5.356, 4.619, 19.101], [-9.546, 3.774, 19.042], [-5.362, 2.054, 19.121], [-9.544, 1.217, 19.058], [-3.446, 3.189, 20.114], [-3.449, 0.637, 20.123], [-7.635, 4.84, 20.15], [-11.846, 4.028, 20.108], [-7.632, 2.288, 20.151], [-11.84, 1.472, 20.121], [-5.74, 3.404, 21.221], [-5.736, 0.84, 21.265], [-9.942, 5.099, 21.174], [-1.559, 4.307, 21.178], [-9.937, 2.608, 21.11], [-1.559, 1.757, 21.18], [-12.261, 2.88, 22.21], [-12.262, 0.311, 22.248], [-3.796, 4.56, 22.229], [-8.069, 3.587, 22.27], [-3.795, 2.005, 22.215], [-8.018, 1.04, 22.223]]}, "structure_relaxed_in_r2scan": {"lattice_angstrom": [[0.0, 5.098, 0.0], [-12.582, 0.0, 0.0], [-2.844, -2.197, 40.396]], "species": ["Ni", "Ni", "Ni", "Ni", "Ni", "Ni", "Ni", "Ni", "Ni", "Ni", "Ni", "Ni", "V", "V", "V", "V", "V", "Ni", "N", "V", "Ni", "Ni", "Ga", "N", "Ga", "N", "Ga", "N", "Ga", "N", "N", "Al", "Al", "Al", "N", "Al", "N", "Ga", "N", "N", "N", "Ga", "N", "Ga", "Ga", "N", "Al", "N", "Al", "Al", "Al", "N", "N", "N", "N", "N", "N", "Ga", "Ga", "Ga", "Ga", "Al", "N", "Al", "N", "Al", "N", "Al", "N", "Ga", "N", "Ga", "N", "Ga", "N", "Ga", "N", "Al", "N", "Al", "N", "Al", "N", "Al", "N", "Ga", "N", "Ga", "N", "Ga", "N", "Ga", "N", "Al", "N", "Al", "N", "Al", "N", "Al", "N", "Ga", "N", "Ga", "N", "Ga", "N", "Ga", "N", "Al", "N", "Al", "N", "Al", "N", "Al", "N", "Ga", "N", "Ga", "N", "Ga", "N", "Ga", "N", "Al", "N", "Al", "N", "Al", "N", "Al", "N", "Ga", "N", "Ga", "N", "Ga", "N", "Ga", "N", "Al", "Al", "Al", "Al", "N", "N", "N", "N", "N", "N", "N", "N", "Ga", "Ga", "Ga", "Ga", "Al", "Al", "Al", "Al", "N", "N", "N", "N", "N", "N", "N", "N", "Ga", "Ga", "Ga", "Ga", "V", "V", "V", "V", "Ni", "Ni", "Ni", "Ni", "Ni", "Ni", "Ni", "Ni", "Ni", "Ni", "Ni", "Ni", "V", "V", "V", "V", "V", "V", "Ni", "Ni", "Ni", "Ni", "Ni", "Ni", "Ni", "Ni", "Ni", "Ni", "Ni", "Ni", "V", "V", "V", "V", "V", "V", "Ni", "Ni", "Ni", "Ni", "Ni", "Ni", "Ni", "Ni", "Ni", "Ni", "Ni", "Ni", "V", "V", "V", "V", "V", "V"], "cartesian_positions_angstrom": [[-7.451, 3.617, -17.272], [-11.596, 0.296, -17.108], [-3.271, 4.433, -17.03], [-11.596, 2.853, -17.084], [-7.565, 0.977, -17.09], [-3.266, 1.758, -16.98], [-1.26, 0.446, -16.16], [-1.323, 3.022, -16.072], [-5.684, 4.569, -16.001], [-5.695, 1.945, -15.996], [-9.769, 4.187, -15.941], [-9.748, 1.546, -15.944], [-3.929, 3.159, -15.277], [-7.855, 2.787, -15.239], [-12.063, 4.252, -14.966], [-11.957, 1.53, -14.922], [-7.398, 0.445, -14.455], [-2.056, 1.685, -14.264], [-8.729, 4.178, -14.267], [-4.443, 0.557, -14.205], [-2.075, 4.358, -14.19], [-10.059, 0.28, -13.751], [-6.075, 2.644, -13.381], [-12.004, 0.249, -13.299], [-9.834, 2.641, -13.364], [-6.039, 0.545, -13.141], [-0.324, 2.838, -13.08], [-2.971, 0.496, -13.05], [-3.466, 2.892, -12.929], [-9.498, 3.193, -11.447], [-6.284, 3.191, -11.442], [-12.496, 5.122, -11.416], [-6.252, 5.079, -11.365], [-9.466, 5.082, -11.39], [-0.049, 3.237, -11.255], [-3.101, 5.143, -11.226], [-3.191, 3.258, -11.124], [-7.892, 2.53, -10.584], [-7.864, 0.563, -10.517], [-1.496, 0.604, -10.424], [-10.99, 0.592, -10.424], [-11.011, 2.541, -10.454], [-4.721, 0.593, -10.395], [-4.803, 2.54, -10.369], [-1.581, 2.546, -10.356], [-7.875, 3.195, -8.714], [-7.871, 5.096, -8.675], [-11.01, 3.21, -8.633], [-11.004, 5.103, -8.623], [-1.543, 5.107, -8.605], [-4.729, 5.103, -8.594], [-4.754, 3.214, -8.572], [-1.575, 3.218, -8.56], [-9.425, 0.579, -7.732], [-3.14, 0.585, -7.714], [-6.317, 0.58, -7.722], [-12.564, 0.587, -7.699], [-9.428, 2.544, -7.747], [-6.338, 2.543, -7.72], [-12.568, 2.547, -7.7], [-3.161, 2.548, -7.697], [-6.298, 0.008, -5.905], [-6.3, 3.21, -5.903], [-3.144, 0.009, -5.897], [-3.149, 3.214, -5.887], [-12.578, 0.008, -5.893], [-12.578, 3.214, -5.89], [-9.432, 0.008, -5.912], [-9.433, 3.207, -5.919], [-7.864, 2.55, -4.994], [-7.864, 0.584, -4.994], [-4.718, 2.55, -4.994], [-4.718, 0.584, -4.994], [-1.573, 2.55, -4.994], [-1.573, 0.584, -4.994], [-11.009, 2.55, -4.994], [-11.009, 0.584, -4.994], [-4.718, 0.012, -3.178], [-4.718, 3.217, -3.178], [-1.573, 0.012, -3.178], [-1.573, 3.217, -3.178], [-11.009, 0.012, -3.178], [-11.009, 3.217, -3.178], [-7.864, 0.012, -3.178], [-7.864, 3.217, -3.178], [-6.291, 2.55, -2.27], [-6.291, 0.584, -2.27], [-3.145, 2.55, -2.27], [-3.145, 0.584, -2.27], [-12.582, 2.55, -2.27], [-12.582, 0.584, -2.27], [-9.436, 2.55, -2.27], [-9.436, 0.584, -2.27], [-3.145, 0.012, -0.454], [-3.145, 3.217, -0.454], [-12.582, 0.012, -0.454], [-12.582, 3.217, -0.454], [-9.436, 0.012, -0.454], [-9.436, 3.217, -0.454], [-6.291, 0.012, -0.454], [-6.291, 3.217, -0.454], [-4.718, 2.55, 0.454], [-4.718, 0.584, 0.454], [-1.573, 2.55, 0.454], [-1.573, 0.584, 0.454], [-11.009, 2.55, 0.454], [-11.009, 0.584, 0.454], [-7.864, 2.55, 0.454], [-7.864, 0.584, 0.454], [-1.573, 0.012, 2.27], [-1.573, 3.217, 2.27], [-11.009, 0.012, 2.27], [-11.009, 3.217, 2.27], [-7.864, 0.012, 2.27], [-7.864, 3.217, 2.27], [-4.718, 0.012, 2.27], [-4.718, 3.217, 2.27], [-3.145, 2.55, 3.178], [-3.145, 0.584, 3.178], [-12.582, 2.55, 3.178], [-12.582, 0.584, 3.178], [-9.436, 2.55, 3.178], [-9.436, 0.584, 3.178], [-6.291, 2.55, 3.178], [-6.291, 0.584, 3.178], [-12.582, 0.012, 4.994], [-12.582, 3.217, 4.994], [-9.436, 0.012, 4.994], [-9.436, 3.217, 4.994], [-6.291, 0.012, 4.994], [-6.291, 3.217, 4.994], [-3.145, 0.012, 4.994], [-3.145, 3.217, 4.994], [-1.574, 2.558, 5.918], [-1.575, 0.594, 5.882], [-11.009, 2.556, 5.919], [-11.005, 0.592, 5.881], [-7.861, 2.551, 5.906], [-7.864, 0.588, 5.9], [-4.72, 2.551, 5.902], [-4.718, 0.59, 5.896], [-10.994, 5.116, 7.683], [-1.586, 5.123, 7.686], [-4.724, 5.114, 7.717], [-7.858, 5.111, 7.723], [-4.724, 3.222, 7.703], [-7.859, 3.217, 7.715], [-1.578, 3.226, 7.751], [-11.01, 3.22, 7.754], [-12.575, 0.616, 8.525], [-3.139, 0.605, 8.599], [-9.447, 0.591, 8.61], [-6.291, 0.594, 8.621], [-3.182, 2.563, 8.649], [-0.01, 2.565, 8.679], [-6.284, 2.553, 8.644], [-9.407, 2.551, 8.648], [-12.574, 5.117, 10.278], [-3.074, 5.143, 10.411], [-9.503, 5.116, 10.421], [-6.286, 5.127, 10.449], [-3.257, 3.265, 10.454], [-6.288, 3.24, 10.422], [-9.361, 3.229, 10.468], [-0.012, 3.271, 10.544], [-1.458, 0.673, 11.205], [-4.664, 0.665, 11.26], [-7.919, 0.642, 11.266], [-11.104, 0.589, 11.275], [-10.853, 2.547, 11.396], [-1.801, 2.6, 11.444], [-4.829, 2.692, 11.603], [-7.775, 2.638, 11.571], [-0.05, 1.179, 12.732], [-0.034, 3.676, 12.83], [-8.118, 4.999, 12.995], [-4.254, 0.354, 13.061], [-6.473, 3.342, 13.577], [-10.657, 5.046, 13.684], [-2.388, 3.992, 13.733], [-2.271, 1.529, 13.752], [-10.741, 2.514, 13.799], [-6.384, 0.805, 13.962], [-4.504, 2.026, 14.707], [-8.78, 1.117, 14.814], [-8.784, 3.585, 14.782], [-0.444, 0.077, 14.779], [-0.403, 2.627, 14.874], [-4.65, 4.372, 14.962], [-11.038, 3.832, 15.844], [-2.67, 0.408, 15.869], [-11.067, 1.271, 15.856], [-6.844, 2.208, 15.924], [-6.903, 4.701, 15.946], [-2.643, 2.959, 15.94], [-4.952, 3.224, 17.032], [-4.958, 0.743, 16.906], [-9.145, 4.962, 16.906], [-0.732, 4.067, 16.945], [-9.147, 2.416, 16.927], [-0.761, 1.497, 16.962], [-7.273, 3.495, 18.033], [-7.262, 0.958, 18.026], [-11.437, 0.111, 17.989], [-3.06, 4.374, 17.998], [-11.446, 2.653, 17.981], [-3.066, 1.808, 18.018], [-1.157, 2.914, 19.04], [-1.155, 0.364, 19.062], [-5.36, 4.612, 19.074], [-9.538, 3.77, 19.026], [-5.362, 2.053, 19.113], [-9.53, 1.212, 19.048], [-3.444, 3.19, 20.099], [-3.451, 0.635, 20.111], [-7.627, 4.835, 20.137], [-11.842, 4.023, 20.089], [-7.619, 2.288, 20.147], [-11.829, 1.468, 20.105], [-5.739, 3.418, 21.216], [-5.739, 0.848, 21.265], [-9.942, 5.098, 21.177], [-1.561, 4.325, 21.158], [-9.932, 2.606, 21.101], [-1.564, 1.77, 21.152], [-12.255, 2.88, 22.197], [-12.251, 0.331, 22.24], [-3.79, 4.572, 22.219], [-8.057, 3.598, 22.275], [-3.792, 2.019, 22.202], [-8.005, 1.055, 22.218]]}}], "notes_on_the_results": {"notes": ["the search could add or remove atoms at the chemical potentials given, as if from a reservoir, and the interface energy includes what that gained; had the two crystals been their only source, with pure elements left over or the alloy's proportions shifted, the same cells would give 2.29 J/m², or less if those elements reacted in turn"]}, "run_times": ["structure search with the learned potential PET-MAD, 3 runs (209 to 237 atoms): 722 to 1,364 s each on 16 vCPUs (AMD EPYC, Intel Xeon).", "r²SCAN relaxation in our DFT code, 3 runs (209 to 237 atoms): 726 to 1,212 s each on 16 vCPUs (AMD EPYC, Intel Xeon).", "r²SCAN single point in our DFT code (237 atoms): 5,306 s on 16 vCPUs (Intel Xeon).", "r²SCAN single point in our DFT code, 2 runs (209 to 231 atoms): 280 to 343 s each on 16 vCPUs (Intel Xeon)."]}